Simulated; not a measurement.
{"formula": "Mg16Al12Sb", "space_group": "Cm", "property": "electric field gradients and quadrupole couplings", "method": {"name": "r²SCAN", "program": "dft", "known_error": "In our tests on 74 crystals, 83 quadrupole couplings of various elements lay typically 10% from the measured ones, and within 25% four times in five, though small ones can be far off."}, "notes": ["The gradients are for atoms at rest. Vzz is the tensor's principal value of largest size. A coupling is the size of eQVzz/h, for the isotope's tabulated quadrupole moment Q (Stone, IAEA, INDC(NDS)-0833, 2021). A site's number counts its element's sites in the structure's order.", "Spin–orbit coupling is left out, which can move the gradients at and beside Sb. In our tests it moved some heavy elements' by next to nothing, and Bi's in Bi₂Se₃ by over half."], "caution": "Some of these results are doubtful; see the notes after them.", "structure": {"cell": {"a": 10.5, "b": 14.596, "c": 9.083, "beta": 123.76}, "sites": [["Mg", "2a", 0, 0, 0], ["Mg", "2a", 0, 0, 0.3401], ["Mg", "2a", 0.3111, 0, 0.0502], ["Mg", "2a", 0.3415, 0, 0.6692], ["Mg", "4b", 0.0168, 0.308, 0.6602], ["Mg", "4b", 0.0376, 0.3623, 0.3409], ["Mg", "4b", 0.1997, 0.2018, 0.0227], ["Mg", "4b", 0.3297, 0.3219, 0.3527], ["Mg", "4b", 0.35, 0.3392, 0.7418], ["Mg", "4b", 0.4434, 0.1544, 0.942], ["Al", "2a", 0.6338, 0, 0.1709], ["Al", "2a", 0.8283, 0, 0.5192], ["Al", "4b", 0.0962, 0.094, 0.7084], ["Al", "4b", 0.1828, 0.1868, 0.5234], ["Al", "4b", 0.2318, 0.4047, 0.996], ["Al", "4b", 0.265, 0.0925, 0.3289], ["Al", "4b", 0.4957, 0.3148, 0.1541], ["Sb", "2a", 0.6426, 0, 0.6605]], "relaxed_in": "r²SCAN", "starting_structure": "a calculated one from the Alexandria database"}, "values": {"sites": {"Mg1": {"Vzz_1e21_V_per_m2": -0.21, "asymmetry": 0.23, "isotope": "25Mg", "quadrupole_coupling_size_MHz": 1.02, "highest_NQR_line_MHz": 0.304}, "Mg2": {"Vzz_1e21_V_per_m2": -0.31, "asymmetry": 0.04, "isotope": "25Mg", "quadrupole_coupling_size_MHz": 1.48, "highest_NQR_line_MHz": 0.444}, "Mg3": {"Vzz_1e21_V_per_m2": 0.43, "asymmetry": 0.66, "isotope": "25Mg", "quadrupole_coupling_size_MHz": 2.08, "highest_NQR_line_MHz": 0.583}, "Mg4": {"Vzz_1e21_V_per_m2": 0.51, "asymmetry": 0.05, "isotope": "25Mg", "quadrupole_coupling_size_MHz": 2.44, "highest_NQR_line_MHz": 0.732}, "Mg5": {"Vzz_1e21_V_per_m2": -0.68, "asymmetry": 0.81, "isotope": "25Mg", "quadrupole_coupling_size_MHz": 3.27, "highest_NQR_line_MHz": 0.893}, "Mg6": {"Vzz_1e21_V_per_m2": 0.63, "asymmetry": 0.63, "isotope": "25Mg", "quadrupole_coupling_size_MHz": 3.03, "highest_NQR_line_MHz": 0.851}, "Mg7": {"Vzz_1e21_V_per_m2": -0.42, "asymmetry": 0.82, "isotope": "25Mg", "quadrupole_coupling_size_MHz": 2.03, "highest_NQR_line_MHz": 0.552}, "Mg8": {"Vzz_1e21_V_per_m2": 0.23, "asymmetry": 0.91, "isotope": "25Mg", "quadrupole_coupling_size_MHz": 1.11, "highest_NQR_line_MHz": 0.297}, "Mg9": {"Vzz_1e21_V_per_m2": -0.48, "asymmetry": 0.32, "isotope": "25Mg", "quadrupole_coupling_size_MHz": 2.31, "highest_NQR_line_MHz": 0.68}, "Mg10": {"Vzz_1e21_V_per_m2": 0.43, "asymmetry": 0.87, "isotope": "25Mg", "quadrupole_coupling_size_MHz": 2.07, "highest_NQR_line_MHz": 0.559}, "Al1": {"Vzz_1e21_V_per_m2": -0.28, "asymmetry": 0.67, "isotope": "27Al", "quadrupole_coupling_size_MHz": 0.984, "highest_NQR_line_MHz": 0.275}, "Al2": {"Vzz_1e21_V_per_m2": 1.35, "asymmetry": 0.24, "isotope": "27Al", "quadrupole_coupling_size_MHz": 4.79, "highest_NQR_line_MHz": 1.42}, "Al3": {"Vzz_1e21_V_per_m2": 0.22, "asymmetry": 0.67, "isotope": "27Al", "quadrupole_coupling_size_MHz": 0.791, "highest_NQR_line_MHz": 0.221}, "Al4": {"Vzz_1e21_V_per_m2": -0.5, "asymmetry": 0.97, "isotope": "27Al", "quadrupole_coupling_size_MHz": 1.79, "highest_NQR_line_MHz": 0.475}, "Al5": {"Vzz_1e21_V_per_m2": 1.55, "asymmetry": 0.19, "isotope": "27Al", "quadrupole_coupling_size_MHz": 5.5, "highest_NQR_line_MHz": 1.64}, "Al6": {"Vzz_1e21_V_per_m2": -0.49, "asymmetry": 0.73, "isotope": "27Al", "quadrupole_coupling_size_MHz": 1.74, "highest_NQR_line_MHz": 0.482}, "Al7": {"Vzz_1e21_V_per_m2": 0.44, "asymmetry": 0.9, "isotope": "27Al", "quadrupole_coupling_size_MHz": 1.56, "highest_NQR_line_MHz": 0.418}, "Sb": {"Vzz_1e21_V_per_m2": 6.57, "asymmetry": 0.3, "Vzz_axis": "at 41° to its shortest bond (to Al)", "isotope": "121Sb", "quadrupole_coupling_size_MHz": 86.3, "highest_NQR_line_MHz": 25.4}}}, "ground_state": {"method": "r²SCAN", "program": "dft", "energy_above_hull_meV_per_atom": 50, "magnetic_order": "none"}, "notes_on_the_results": {"notes": ["At Sb, a coarser mesh of k-points changes the gradient by 9%.", "By Löwdin's projections, Sb's p orbital along the axis of Vzz holds 1.18 electrons, and the two across it 1.41 each on average. These counts move charge from anions to cations, so they compare only between sites with like neighbours, and to about 0.03 electron. In our tests such counts followed large changes of a gradient, but not always those of about 10%.", "At Mg1, Mg2, Mg3, Mg4, Mg5, Mg6, Mg7, Mg8, Mg9, Mg10, Al1, Al2, Al3, Al4, Al5, Al6 and Al7, a coarser mesh of k-points may change the gradient by up to a quarter, or by 0.04 × 10²¹ V/m² where it is small.", "Where the asymmetry is near 1, Vzz's sign and axis say little."]}, "run_times": {"this_property": ["r²SCAN single point with electric field gradients, 2 runs (29 atoms): 27 s (96 k-points) and 41 s (180 k-points) on 16 vCPUs (AMD EPYC).", "r²SCAN single point (29 atoms, 180 k-points): 62 s on 16 vCPUs (AMD EPYC).", "Together these used 35 vCPU-minutes."]}}